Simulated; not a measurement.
{"formula": "SrLaMnFeO6", "space_group": "Pmma", "property": "orbital make-up of the electronic states", "method": {"name": "r²SCAN+U (U = 1.7 eV on Mn and 2.5 eV on Fe), with Löwdin's projections of the states", "program": "our DFT code", "known_error": "In our tests on eleven compounds of Cr to Ni, VASP's U, which acts on other orbitals than our DFT code's, gave the d states 1 to 9 points more of the valence edge, in one made the lowest empty state another band's, and moved the d states' centre up by up to 0.4 eV and the anion's p down by up to 0.6 in the five where those were compared, while another choice of orbitals often changes a share by 10 to 60% of itself."}, "notes": ["Our DFT code projects the states on free atoms' orbitals, made orthogonal by Löwdin's method, and our own script averages over energy, so counts and shares are approximate.", "A shell's centre is the mean energy of the middle 80% of its filled states, over all its element's atoms, and its marks are the means around their 10% and 90% points. Its count includes its share of the bonds, so a formally empty shell has one too.", "What a shell has below the lowest energy that is counted, as in the 2s bands of N, O and F, is left out, so its count can be short.", "Energies are from the valence-band top, and states are counted down to −12 eV. A shell may have gaps between its marks, so its centre is a mean and needn't be a level. Weight in a distant band can pull a mark far out, and the centre too.", "The U lowers the filled states of the shell that it acts on and raises the empty ones, so these figures depend on its size.", "The shares of the highest filled and the lowest empty state are means over any states that are degenerate with them. Those within 0.3 eV can differ, since a flatter band nearby can outweigh that state.", "The rest of the states lies in shells that aren't named, such as most elements' outer s, or in no orbital, as between the atoms. Most metals' empty p shells aren't projected on, so their neighbours' counts and shares take in part of that weight.", "The empty d shell of Sr is projected on for the shares, and not for the counts.", "The d shells of Sr and La are wide enough to take in part of the neighbours' states, so their weight in the filled states can be too high.", "The f shell of La is empty in the free atom, so its count is mixed in from other states, and its weight in the filled states depends much on the projection.", "The remaining notes are on the crystal's structure and ground state.", "In our tests on oxides, the gap in r²SCAN with a U missed measured ones by 0.5 eV on average, and was about as often too wide as too narrow.", "r²SCAN+U can choose the wrong magnetic order, or give one to a crystal that really has none."], "structure": {"cell": {"a": 5.488, "b": 7.683, "c": 10.99}, "sites": [["Sr", "2e", 0.25, 0, 0.1182], ["Sr", "2f", 0.25, 0.5, 0.122], ["La", "2e", 0.25, 0, 0.6288], ["La", "2f", 0.25, 0.5, 0.6297], ["Mn", "4k", 0.25, 0.2535, 0.8776], ["Fe", "4k", 0.25, 0.2468, 0.3727], ["O", "2e", 0.25, 0, 0.3451], ["O", "2e", 0.25, 0, 0.8526], ["O", "2f", 0.25, 0.5, 0.4018], ["O", "2f", 0.25, 0.5, 0.8954], ["O", "4g", 0, 0.2316, 0], ["O", "4h", 0, 0.2178, 0.5], ["O", "8l", 0.0168, 0.2749, 0.7519]], "relaxed_in": "r²SCAN+U (U = 1.7 eV on Mn and 2.5 eV on Fe)", "starting_structure": "a calculated one from the Materials Project"}, "values": {"filled_shells": {"La 5d": {"electrons_per_atom": 1.1, "centre_eV": -3.07, "lower_mark_eV": -5.4, "upper_mark_eV": -1.4}, "La 4f": {"electrons_per_atom": 0.2, "centre_eV": -2.16, "lower_mark_eV": -4.7, "upper_mark_eV": -1.0}, "Mn 3d": {"electrons_per_atom": 4.8, "centre_eV": -4.34, "lower_mark_eV": -5.7, "upper_mark_eV": -1.4}, "Fe 3d": {"electrons_per_atom": 5.6, "centre_eV": -5.54, "lower_mark_eV": -6.8, "upper_mark_eV": -1.5}, "O 2p": {"electrons_per_atom": 5.0, "centre_eV": -2.68, "lower_mark_eV": -5.4, "upper_mark_eV": -0.9}}, "shares_within_0.3_eV_of_the_valence_band_top_percent": {"O 2p": 72, "Fe 3d": 20, "Mn 3d": 3, "the rest": 4}, "shares_within_0.3_eV_of_the_conduction_band_bottom_percent": {"Mn 3d": 67, "O 2p": 22, "Fe 3d": 2, "the rest": 8}, "shares_of_the_highest_filled_state_percent": {"O 2p": 76, "Fe 3d": 19, "Mn 3d": 1, "Sr 4d": 1, "the rest": 4}, "shares_of_the_lowest_empty_state_percent": {"Mn 3d": 71, "O 2p": 17, "Fe 3d": 1, "Sr 4d": 1, "the rest": 9}}, "ground_state": {"method": "r²SCAN+U", "program": "our DFT code", "energy_above_hull_meV_per_atom": 20, "magnetic_order": "antiferromagnetic"}, "notes_on_the_results": {"notes": ["The remaining notes are on the crystal's structure and ground state.", "The crystal's relaxation began in space group P2/c with 40 atoms in the primitive cell, and ended within 0.03 Å of the higher symmetry of space group Pmma.", "The crystal lies 20 meV per atom above another structure of this formula, one from the Materials Project in space group Pc."]}, "run_times": {"this_property": ["Our DFT code, r²SCAN+U single point with density of states, 2 runs (40 atoms, 60 k-points, 400-point k-mesh for the density of states, spin-polarised): 8.1 to 8.4 min each on 16 vCPUs (Intel Xeon).", "Of these, the runs added for the analysis of the shells (methods run: r²SCAN+U) used 2.2 vCPU-hours.", "Of these, the runs added for the analysis of the band edges (methods run: r²SCAN+U) used 2.2 vCPU-hours.", "A calculation may also rest on runs that weren't added for it."]}}